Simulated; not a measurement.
{"formula": "CuCoF4", "space_group": "Cmmm", "property": "a calculation that gave no result", "of": {"calculation": "spin-polarised G₀W₀", "settings": {"start": "HSE06"}}, "method": {"name": "spin-polarised G₀W₀, for the crystal as relaxed in r²SCAN+U (U = 2.3 eV on Co)", "program": "VASP 6.6.1"}, "notes": ["The remaining notes are on the crystal's structure and ground state.", "r²SCAN+U can choose the wrong magnetic order, or give one to a crystal that really has none."], "caution": "The crystal's structure or ground state is in some doubt; see the notes after the results.", "structure": {"cell": {"a": 6.597, "b": 6.375, "c": 3.243}, "sites": [["Cu", "2a", 0, 0, 0], ["Co", "2c", 0.5, 0, 0.5], ["F", "4h", 0.2002, 0, 0.5], ["F", "4i", 0, 0.2969, 0]], "relaxed_in": "r²SCAN+U (U = 2.3 eV on Co)", "starting_structure": "a calculated one from the Open Quantum Materials Database"}, "ground_state": {"method": "r²SCAN+U", "program": "our DFT code", "energy_above_hull_meV_per_atom": 19, "magnetic_order": "ferrimagnetic"}, "notes_on_the_results": {"notes": ["In the starting functional the electrons settled in another magnetic state.", "The remaining notes are on the crystal's structure and ground state.", "The crystal has moments on Cu, which has no U, and in our tests on such compounds the gap in r²SCAN+U was typically a third of HSE06's."]}, "run_times": {"this_calculation": ["VASP, G₀W₀@HSE06 quasiparticle energies with ground states in r²SCAN+U and HSE06 (6 atoms, 8 k-points, 192 bands, 100 eV screening cutoff, spin-polarised): 4.6 min on 16 vCPUs (AMD EPYC)."]}}